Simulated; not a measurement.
{"formula": "BiWSbO6", "space_group": "C2", "property": "Seebeck coefficient against doping and temperature", "of": {"carriers": "holes"}, "method": {"name": "Boltzmann equation at a constant relaxation time, on r²SCAN's bands with spin–orbit coupling", "program": "The DFT code and BoltzTraP2 26.3.1", "known_error": "In our only tests with gaps over 1 eV in r²SCAN, on three oxides and TiCoSb, whose gaps reach 2.2 eV, it fell short of all 14 measured coefficients, typically by a third. Our checks add no k-points between the lines that a note describes, so a value can occasionally be off by several times what they show, above all where many bands cross near an edge, as in a supercell."}, "notes": ["Each mass is that of one parabolic band with as many holes and the same conductivity or Seebeck coefficient.", "The values without an axis are for grains of all orientations side by side. In so low a symmetry the axes are the conductivity's principal ones, which are found anew at each doping and temperature.", "While one sign of carrier conducts, the coefficient depends on how the relaxation time changes with energy, and not on its length. The second set of values has scattering in proportion to the density of states, which in doped crystals missed measurements by more, nearly always falling short, and sometimes had the wrong sign.", "The highest power factor is sought among the dopings of 10¹⁷ to 10²¹ per cm³ that give the coefficient the carriers' own sign, and leave the Fermi level within 0.5 eV of the gap.", "Doping only moves the Fermi level in the static crystal's bands, which is crude at 10²¹ per cm³. Phonon drag and polarons are left out, and whether the crystal can be so doped or so heated isn't calculated.", "The remaining notes are on the crystal's structure and ground state.", "With spin–orbit coupling a gap in r²SCAN is usually too narrow, so it needn't be nearer the real one than the gap without."], "values": {"net_doping_per_cm3": [1e+18, 1e+19, 1e+20, 1e+21], "seebeck_coefficient_microvolt_per_K": {"300 K": [659, 460, 266, 87], "600 K": [729, 530, 333, 140], "900 K": [766, 568, 370, 174]}, "seebeck_coefficient_with_scattering_by_density_of_states_microvolt_per_K": {"300 K": [604, 406, 215, 63], "600 K": [693, 495, 299, 116], "900 K": [742, 543, 346, 157]}, "seebeck_coefficient_by_axis_microvolt_per_K": {"best conducting": {"300 K": [670, 472, 277, 99], "600 K": [737, 539, 341, 145], "900 K": [766, 568, 369, 170]}, "second": {"300 K": [653, 455, 259, 66], "600 K": [703, 505, 306, 103], "900 K": [null, null, 402, 219]}, "third": {"300 K": [632, 434, 239, 64], "600 K": [729, 531, 335, 165], "900 K": [null, null, 338, 139]}}, "conductivity_over_relaxation_time_1e18_per_ohm_m_s": {"300 K": [0.011, 0.11, 1.0, 8.4], "600 K": [0.0081, 0.081, 0.79, 6.8], "900 K": [0.0065, 0.065, 0.64, 5.7]}, "conductivity_over_relaxation_time_by_axis_1e18_per_ohm_m_s": {"best conducting": {"300 K": [0.018, 0.18, 1.8, 16], "600 K": [0.015, 0.15, 1.5, 13], "900 K": [0.012, 0.12, 1.2, 11]}, "second": {"300 K": [0.0075, 0.075, 0.73, 5.6], "600 K": [0.005, 0.05, 0.49, 3.7], "900 K": [0.0035, 0.035, 0.35, 3.2]}, "third": {"300 K": [0.0062, 0.061, 0.58, 3.6], "600 K": [0.004, 0.04, 0.39, 3.2], "900 K": [0.0035, 0.035, 0.34, 2.7]}}, "fermi_level_below_the_valence_band_top_eV": {"300 K": [-0.13, -0.07, -0.01, 0.08], "600 K": [-0.33, -0.21, -0.09, 0.06], "900 K": [-0.54, -0.36, -0.18, 0.02]}, "conductivity_mass_in_electron_masses": {"300 K": [2.6, 2.6, 2.7, 3.3], "600 K": [3.5, 3.5, 3.5, 4.1], "900 K": [4.3, 4.4, 4.4, 4.9]}, "seebeck_mass_in_electron_masses": {"300 K": [3.6, 3.6, 3.6, 3.1], "600 K": [3.1, 3.1, 3.1, 2.8], "900 K": [2.8, 2.8, 2.7, 2.5]}, "highest_power_factor_over_relaxation_time_1e10_W_per_m_K2_s": {"300 K": 9.4, "600 K": 14, "900 K": 17}, "doping_at_that_power_factor_per_cm3": {"300 K": 3e+20, "600 K": 6e+20, "900 K": 9e+20}, "seebeck_coefficient_at_that_power_factor_microvolt_per_K": {"300 K": 167, "600 K": 184, "900 K": 187}, "gap_of_these_bands_eV": 2.23}, "structure": {"cell": {"a": 16.363, "b": 5.648, "c": 5.505, "beta": 90.09}, "sites": [["Bi", "4c", 0.1756, 0, 0.0138], ["W", "2a", 0, 0.5661, 0], ["W", "2b", 0, 0.07, 0.5], ["Sb", "4c", 0.1727, 0.4658, 0.4877], ["O", "4c", 0.0089, 0.3619, 0.7523], ["O", "4c", 0.0082, 0.8689, 0.7466], ["O", "4c", 0.1128, 0.1397, 0.4663], ["O", "4c", 0.1099, 0.6403, 0.0331], ["O", "4c", 0.2447, 0.3163, 0.239], ["O", "4c", 0.2563, 0.8139, 0.2592]], "relaxed_in": "r²SCAN", "starting_structure": "a calculated one from the Materials Project"}, "ground_state": {"method": "r²SCAN", "program": "dft", "energy_above_hull_meV_per_atom": 13, "magnetic_order": "none"}, "notes_on_the_results": {"notes": ["The bands have a gap of 2.23 eV, against a gap of 2.36 eV without spin–orbit coupling.", "Within 0.3 eV of their top, the valence bands have maxima at a point near k = (0.99, 0.32, −0.5) (2 valleys) and at a point near k = (0.01, 0.43, −0.5) (2 valleys, 0.16 eV lower). Here k is in the reciprocal axes of the conventional cell. Valleys with a barrier of under 15 meV between them count as one. Where two bands cross, the interpolation can make the crossing look like a valley.", "The sums count the calculated bands' states within 1.2 eV of the band edges, with BoltzTraP2's limit on the Fermi function's argument (fd._FD_XMAX) set to 60. For the second set, our script finds the mean squared velocity at each energy in bins of 0.005 meV, on up to eight randomly shifted k-meshes.", "BoltzTraP2 interpolated the bands from 1,665 k-points that symmetry leaves distinct, and misses further points near the edges by about 1 meV. The crystal's lattice planes lie up to 8.2 Å apart, so each k-point near a band edge was put on a line of 16 across the zone, at right angles to those planes. As a check, the sums were repeated with lines of half as many, and with a Fourier series that is smoother from one line to the next, each time with other random shifts. That changes the given tables of Seebeck coefficients and conductivities by 3% or less, with a coefficient's size taken as at least 86 μV/K and at most 500. Any that it changes by over 5%, or doesn't give, is null, as is an axis's coefficient wherever its conductivity is. So is any mass or power factor that rests on one, or itself changes by over 10%, or whose best doping isn't settled.", "The remaining notes are on the crystal's structure and ground state.", "Without spin–orbit coupling, a wide gap in r²SCAN of an oxide of Bi is typically within about 10% of the measured edge of absorption."]}, "run_times": {"this_property": ["r²SCAN+SOC single point with band energies, 4 runs (18 atoms, 36 k-points): from 25 s (bands at 57 k-points) to 4.4 min (bands at 172 k-points) on 16 vCPUs, summing to 6.2 min.", "r²SCAN+SOC single point with band energies, 6 runs (18 atoms, 36 k-points): from 2.1 min to 7.7 min (both of those: bands at 206 k-points) on 16 vCPUs (Intel Xeon), summing to 23 min.", "BoltzTraP2, band interpolation and Boltzmann transport, 3 runs (18 atoms, 24 bands): from 76 s (837 irreducible k-points) to 93 s (1,665 irreducible k-points) on 4 vCPUs (AMD EPYC), summing to 4.3 min.", "BoltzTraP2, band interpolation and search for valleys (18 atoms, 24 bands, 437 irreducible k-points): 3 s on 4 vCPUs (Intel Xeon).", "Together these used 8.2 vCPU-hours."]}}